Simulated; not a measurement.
{"formula": "Rb2KCrBr6", "space_group": "P2_1/c", "property": "Bader charges", "method": {"name": "r²SCAN+U+rVV10 (U = 1 eV on Cr), with Bader's analysis of the density", "program": "our DFT code", "known_error": "In our tests on over 100 crystals, our DFT code's and VASP's mean charges of an element differed by 0.01 e in the median, and by about 0.3 e at most, in perchlorates, where our DFT code's match a calculation with all the electrons."}, "notes": ["A Bader charge is not an oxidation state: in a salt it's usually smaller, and in an alloy it also counts how the atoms share the space.", "Our own script averages the atoms' charges, and gives any maximum of the density on a bond between two like atoms of a non-metal or metalloid to those atoms.", "The remaining notes are on the crystal's structure and ground state.", "In our tests on five chlorides and bromides, the gap in r²SCAN with a U was up to 1.5 eV too narrow.", "r²SCAN+U+rVV10 can choose the wrong magnetic order, or give one to a crystal that really has none."], "caution": "The crystal's structure or ground state is in some doubt; see the notes after the results.", "structure": {"cell": {"a": 7.571, "b": 7.95, "c": 13.378, "beta": 124.51}, "sites": [["Rb", "4e", 0.2764, 0.07, 0.753], ["K", "2a", 0, 0, 0], ["Cr", "2d", 0.5, 0, 0.5], ["Br", "4e", 0.201, 0.01, 0.2776], ["Br", "4e", 0.2615, 0.6695, 0.0384], ["Br", "4e", 0.3696, 0.2293, 0.0371]], "relaxed_in": "r²SCAN+U+rVV10 (U = 1 eV on Cr)", "starting_structure": "a calculated one from the Alexandria database"}, "values": {"mean_charges_e": {"Rb": 0.86, "K": 0.83, "Cr": 1.52, "Br": -0.68}, "mean_basin_volumes_Å3": {"Rb": 29.4, "K": 20.4, "Cr": 10.2, "Br": 40.1}}, "ground_state": {"method": "r²SCAN+U+rVV10", "program": "our DFT code", "energy_above_hull_meV_per_atom": 25, "magnetic_order": "ferromagnetic", "kind_of_order_is_decided_in_this_method": false}, "notes_on_the_results": {"notes": ["The remaining notes are on the crystal's structure and ground state.", "The magnetic order is undecided, since the lowest states are too close to rank with confidence. The spins lie 7.6 Å or more apart and hardly couple, so they would be paramagnetic at all but the lowest temperatures.", "The gap depends on the order: in r²SCAN+U+rVV10 and on the same k-points, another state, with opposed spins and no net moment, has a gap that is 0.07 eV wider."]}, "run_times": {"this_property": ["Our DFT code, r²SCAN+U+rVV10 single point with Bader charges (20 atoms, 72 k-points, spin-polarised): 41 s on 16 vCPUs (AMD EPYC)."]}}